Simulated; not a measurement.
{"formula": "Ti2Pt2Zn", "space_group": "P4/mbm", "property": "Bader charges", "method": {"name": "r²SCAN, with Bader's analysis of the density", "program": "our DFT code", "known_error": "In our tests on over 100 crystals, our DFT code's and VASP's mean charges of an element differed by 0.01 e in the median, and by about 0.3 e at most, in perchlorates, where our DFT code's match a calculation with all the electrons."}, "notes": ["A Bader charge is not an oxidation state: in a salt it's usually smaller, and in an alloy it also counts how the atoms share the space.", "Our own script averages the atoms' charges, and gives any maximum of the density on a bond between two like atoms of a non-metal or metalloid to those atoms.", "Electrons between the atoms, as in an electride, count as an atom's unless the density has a maximum there.", "The values leave out spin–orbit coupling."], "values": {"mean_charges_e": {"Ti": 1.56, "Pt": -1.59, "Zn": 0.07}, "mean_basin_volumes_Å3": {"Ti": 9.7, "Pt": 22.6, "Zn": 16.3}}, "structure": {"cell": {"a": 7.281, "c": 3.052}, "sites": [["Ti", "4g", 0.1672, 0.6672, 0], ["Pt", "4h", 0.3664, 0.8664, 0.5], ["Zn", "2b", 0, 0, 0.5]], "relaxed_in": "r²SCAN", "starting_structure": "a calculated one from the Alexandria database"}, "ground_state": {"method": "r²SCAN", "program": "our DFT code", "energy_above_hull_meV_per_atom": 91, "magnetic_order": "none"}, "run_times": {"this_property": ["Our DFT code, r²SCAN single point with Bader charges (10 atoms, 550 k-points): 40 s on 4 vCPUs (Intel Xeon)."]}}